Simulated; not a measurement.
{"formula": "La2HfO5", "space_group": "C2/c", "property": "Seebeck coefficient against doping and temperature", "of": {"carriers": "electrons"}, "method": {"name": "Boltzmann equation at a constant relaxation time, on r²SCAN's bands with spin–orbit coupling", "program": "The DFT code and BoltzTraP2 26.3.1", "known_error": "In our only tests with gaps over 1 eV in r²SCAN, on three oxides and TiCoSb, whose gaps reach 2.2 eV, it fell short of all 14 measured coefficients, typically by a third."}, "notes": ["BoltzTraP2 interpolated the bands from 166 k-points that symmetry leaves distinct, and misses further points near the edges by about 2 meV.", "Each mass is that of one parabolic band with as many electrons and the same conductivity or Seebeck coefficient.", "The values without an axis are for grains of all orientations side by side. In so low a symmetry the axes are the conductivity's principal ones, which are found anew at each doping and temperature.", "While one sign of carrier conducts, the coefficient depends on how the relaxation time changes with energy, and not on its length. The second set of values has scattering in proportion to the density of states, which in doped crystals missed measurements by more, nearly always falling short, and sometimes had the wrong sign.", "The highest power factor is sought among the dopings of 10¹⁷ to 10²¹ per cm³ that give the coefficient the carriers' own sign, and leave the Fermi level within 0.5 eV of the gap.", "Doping only moves the Fermi level in the static crystal's bands, which is crude at 10²¹ per cm³. Phonon drag and polarons are left out, and whether the crystal can be so doped or so heated isn't calculated.", "The remaining notes are on the crystal's structure and ground state.", "The gap in r²SCAN is typically 20 to 30% too narrow, by our tests."], "caution": "The crystal's structure or ground state is in some doubt; see the notes after the results.", "values": {"net_doping_per_cm3": [1e+18, 1e+19, 1e+20, 1e+21], "seebeck_coefficient_microvolt_per_K": {"300 K": [-482, -287, -116, -24], "600 K": [-574, -377, -190, -57], "900 K": [-632, -434, -242, -92]}, "seebeck_coefficient_with_scattering_by_density_of_states_microvolt_per_K": {"300 K": [-428, -236, -76, 15], "600 K": [-517, -320, -135, 8], "900 K": [-568, -370, -178, -14]}, "seebeck_coefficient_by_axis_microvolt_per_K": {"best conducting": {"300 K": [-480, -285, -113, -13], "600 K": [-567, -369, -180, -86], "900 K": [-614, -416, -222, -124]}, "second": {"300 K": [-485, -290, -120, -40], "600 K": [-584, -387, -202, -30], "900 K": [-653, -455, -265, -51]}, "third": {"300 K": [-484, -289, -118, -16], "600 K": [-578, -381, -194, -55], "900 K": [-639, -441, -250, -101]}}, "conductivity_over_relaxation_time_1e18_per_ohm_m_s": {"300 K": [0.032, 0.32, 3.0, 20], "600 K": [0.029, 0.28, 2.7, 18], "900 K": [0.024, 0.24, 2.3, 16]}, "conductivity_over_relaxation_time_by_axis_1e18_per_ohm_m_s": {"best conducting": {"300 K": [0.05, 0.5, 4.6, 25], "600 K": [0.043, 0.43, 4.0, 22], "900 K": [0.035, 0.35, 3.3, 21]}, "second": {"300 K": [0.029, 0.29, 2.8, 23], "600 K": [0.027, 0.27, 2.7, 22], "900 K": [0.025, 0.25, 2.5, 18]}, "third": {"300 K": [0.016, 0.16, 1.5, 11], "600 K": [0.015, 0.15, 1.4, 9.8], "900 K": [0.013, 0.13, 1.3, 8.9]}}, "fermi_level_above_the_conduction_band_bottom_eV": {"300 K": [-0.08, -0.02, 0.07, 0.31], "600 K": [-0.22, -0.1, 0.04, 0.29], "900 K": [-0.38, -0.21, -0.01, 0.26]}, "conductivity_mass_in_electron_masses": {"300 K": [0.88, 0.89, 0.94, 1.4], "600 K": [0.99, 0.99, 1.0, 1.6], "900 K": [1.2, 1.2, 1.2, 1.8]}, "seebeck_mass_in_electron_masses": {"300 K": [0.92, 0.92, 0.93, 0.8], "600 K": [0.94, 0.94, 0.95, 0.97], "900 K": [0.97, 0.97, 0.98, 1.1]}, "highest_power_factor_over_relaxation_time_1e10_W_per_m_K2_s": {"300 K": 4.1, "600 K": 10, "900 K": 16}, "doping_at_that_power_factor_per_cm3": {"300 K": 7e+19, "600 K": 2e+20, "900 K": 3e+20}, "seebeck_coefficient_at_that_power_factor_microvolt_per_K": {"300 K": -138, "600 K": -149, "900 K": -157}, "gap_of_these_bands_eV": 3.8}, "structure": {"cell": {"a": 11.718, "b": 5.624, "c": 7.889, "beta": 110.5}, "sites": [["La", "8f", 0.1712, 0.4739, 0.3325], ["Hf", "4a", 0, 0, 0], ["O", "4e", 0, 0.1319, 0.25], ["O", "8f", 0.1367, 0.2475, 0.0347], ["O", "8f", 0.1473, 0.2409, 0.6031]], "relaxed_in": "r²SCAN", "starting_structure": "a calculated one from the Alexandria database"}, "ground_state": {"method": "r²SCAN", "program": "dft", "energy_above_hull_meV_per_atom": 49, "magnetic_order": "none"}, "notes_on_the_results": {"notes": ["The bands have a gap of 3.80 eV, against a gap of 3.80 eV without spin–orbit coupling. r²SCAN puts empty f bands too low and filled ones too high, so these results would be unreliable if the narrow f bands of La lay near a band edge, which this calculation doesn't tell.", "Within 0.3 eV of their bottom, the conduction bands have minima at Γ (one valley).", "The remaining notes are on the crystal's structure and ground state.", "Another structure of this formula, one from the Materials Project in space group Pnma, lies 22 meV per atom below the crystal."]}, "run_times": {"this_property": ["r²SCAN+SOC single point with band energies, 2 runs (16 atoms, 45 k-points): 24 s (bands at 58 k-points) and 63 s (bands at 144 k-points) on 16 vCPUs (AMD EPYC).", "BoltzTraP2, band interpolation and Boltzmann transport (16 atoms, 16 bands, 166 irreducible k-points): 6 s on 4 vCPUs (Intel Xeon).", "BoltzTraP2, band interpolation and search for valleys (16 atoms, 16 bands, 166 irreducible k-points): 3 s on 4 vCPUs (Intel Xeon).", "Together these used 24 vCPU-minutes."]}}